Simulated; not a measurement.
{"formula": "C13H11CuNO4", "space_group": "Cc", "property": "effective masses", "method": {"name": "r²SCAN+rVV10 without spin–orbit coupling or phonons, as the bare bands' conductivity masses, averaged over each edge's carriers at 300 K", "program": "The DFT code and BoltzTraP2 26.3.1"}, "notes": ["A carrier's mass is the harmonic mean over directions.", "The distance to the next band is the least at one k-point, among the states within 0.1 eV of the edge.", "A density-of-states mass is that of one band with both spins which would hold as many carriers.", "The moments are held in their order, which a real crystal may have lost at 300 K. Another order, even of nearly the same energy, can halve or double a heavy mass.", "Values are capped at 50 mₑ. A heavier mass is only rough, and the interpolation's noise can make it far too light.", "Coordinates of k are in the reciprocal axes of the conventional cell.", "The remaining notes are on the crystal's structure and ground state.", "r²SCAN binds monovalent Cu in oxides too weakly against divalent Cu and the metal, by about 0.1 eV for each Cu atom in our test against measurement. So it makes Cu₂O unstable against CuO and Cu, though the real one is stable.", "Without a U, the gap in r²SCAN+rVV10 of a compound with moments on an open d shell can be several times too narrow.", "r²SCAN+rVV10 can choose the wrong magnetic order, or give one to a crystal that really has none."], "caution": "Some of these results are doubtful; see the notes after them.", "structure": {"cell": {"a": 6.929, "b": 28.606, "c": 5.687, "beta": 101.71}, "sites": [["N", "4a", -0.0037, 0.0837, 0.0189], ["H", "4a", 0.0577, 0.4073, 0.0952], ["H", "4a", 0.0735, 0.4783, 0.848], ["H", "4a", 0.2548, 0.2091, 0.0646], ["H", "4a", 0.1989, 0.2628, 0.7545], ["H", "4a", 0.2208, 0.4457, 0.527], ["H", "4a", 0.2763, 0.3167, 0.09], ["H", "4a", 0.2755, 0.3947, 0.7036], ["H", "4a", 0.3334, 0.3659, 0.3201], ["H", "4a", 0.4277, 0.0214, 0.8034], ["H", "4a", 0.4351, 0.2481, 0.4899], ["H", "4a", 0.472, 0.1521, 0.2732], ["Cu", "4a", 0.2202, 0.0461, 0.1293], ["C", "4a", 0.0621, 0.1622, 0.5223], ["C", "4a", 0.1124, 0.1274, 0.7089], ["C", "4a", 0.1488, 0.2037, 0.1786], ["C", "4a", 0.1958, 0.1711, 0.3666], ["C", "4a", 0.295, 0.1036, 0.7362], ["C", "4a", 0.3391, 0.2812, 0.7877], ["C", "4a", 0.3392, 0.4266, 0.6447], ["C", "4a", 0.375, 0.1457, 0.3978], ["C", "4a", 0.3834, 0.3122, 0.9771], ["C", "4a", 0.4236, 0.1133, 0.5751], ["C", "4a", 0.4136, 0.4577, 0.8607], ["C", "4a", 0.4724, 0.2727, 0.6368], ["C", "4a", 0.4732, 0.3847, 0.3537], ["O", "4a", 0.0905, 0.0269, 0.388], ["O", "4a", 0.3003, 0.4667, 0.9981], ["O", "4a", 0.3559, 0.0722, 0.8991], ["O", "4a", 0.4568, 0.0088, 0.2356]], "relaxed_in": "r²SCAN+rVV10", "starting_structure": "a measured one from the Crystallography Open Database"}, "values": {"electron_mass_mₑ": "over 50", "electron_masses_by_direction_mₑ": {"at 5° from a": 25, "at 5° from the normal to the ab plane": "over 50", "along b": "over 50"}, "electron_density_of_states_mass_mₑ": 17, "effective_density_of_conduction_states_at_300_K_per_cm3": 1.7e+21, "conduction_bottom_at": "zone-boundary point k = (0.5, 0.5, 0)", "distance_to_the_next_conduction_band_of_its_spin_eV": 0.0, "distance_to_the_conduction_bottom_of_the_other_spin_eV": 0.39, "hole_mass_mₑ": 42, "hole_masses_by_direction_mₑ": {"at 14° from a": 19, "at 14° from the normal to the ab plane": "over 50", "along b": "over 50"}, "hole_density_of_states_mass_mₑ": 11, "effective_density_of_valence_states_at_300_K_per_cm3": 9.1e+20, "valence_top_at": "Γ", "distance_to_the_next_valence_band_of_its_spin_eV": 0.0, "distance_to_the_valence_top_of_the_other_spin_eV": 0.1}, "ground_state": {"method": "r²SCAN+rVV10", "program": "dft", "energy_above_hull_meV_per_atom": 192, "magnetic_order": "ferromagnetic", "kind_of_order_is_decided_in_this_method": false}, "notes_on_the_results": {"notes": ["Electrons, whose edge lies at the zone-boundary point k = (0.5, 0.5, 0): 24.7 mₑ at 5° from a, 170 at 5° from the normal to the ab plane and 22000 along b, with a harmonic mean of 65. Their density-of-states mass, that of one band with both spins which would hold as many carriers as all their valleys do, is 16.6 mₑ. Two bands of one spin meet at the edge, to within 5 meV. The other spin's edge lies about 0.39 eV higher.", "Holes, whose edge lies at Γ: 18.8 mₑ at 14° from a, 56 at 14° from the normal to the ab plane and 840 along b, with a harmonic mean of 41.6. Their density-of-states mass, that of one band with both spins which would hold as many carriers as all their valleys do, is 11.0 mₑ. At the edge's own wavevector, the next band of its spin lies 0.08 eV lower. Among the states within 0.1 eV of the edge, that vertical distance falls to zero. The other spin's edge lies about 0.10 eV lower.", "HSE06 puts the conduction bottom at Γ, so the electrons' masses may differ from these.", "The remaining notes are on the crystal's structure and ground state.", "Its volume ends 6% smaller than in the measured structure from which it began. The calculation leaves out thermal and zero-point expansion.", "The magnetic order is undecided, since the lowest states are too close to rank with confidence."], "on_the_method": {"known_error": "We have no test on magnets or on crystals of molecules or on bands as narrow as its electrons' and holes', whose masses depend strongly on the functional, and whose real carriers often hop as small polarons."}}, "run_times": {"this_property": ["r²SCAN+rVV10 single point with band energies, 5 runs (60 atoms, 80 k-points, spin-polarised): from 77 s (bands at 2 k-points) to 8.1 min (bands at 320 k-points) on 16 vCPUs (Intel Xeon), summing to 24 min.", "BoltzTraP2, band interpolation and Boltzmann transport (60 atoms, 12 bands, 111 irreducible k-points): 4 s on 4 vCPUs (AMD EPYC).", "Together these used 6.4 vCPU-hours."]}}